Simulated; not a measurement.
{"formula": "Ti6Al2O", "space_group": "P-3m1", "property": "optical response and colour of a metal", "method": {"name": "r²SCAN", "program": "dft", "known_error": "In our tests on 21 metals, its reflectance near 633 nm missed the measured one by 4 percentage points in the median, but by 19 to 28 in copper, TiN and AuAl₂, and in an earlier test by 38 in VN."}, "notes": ["The spectrum is that of independent particles, without local fields or spin–orbit coupling. The free electrons' damping isn't calculated, but taken as 0.1 eV. The transitions between bands are smeared by 0.1 eV, and their lifetimes, which would smooth peaks and dips, are left out.", "A reflectance is a flat surface's at normal incidence, and the colour is that of its mirror reflection in daylight. They and ε are means over polarisations. The film is free-standing and has that mean ε, and the sunlight is AM1.5G. The sphere is far smaller than the wavelength, and a value for a range is a mean over photon energy.", "The lowest plasmon is taken as the first energy at which ε₁ rises through zero with an ε₂ under 2, or under 5 if that zero is sharp. The strongest peak of energy loss can lie far higher. Over 8 eV ε₁ often grazes zero, so the plasmon can be many eV wide, and another zero could have counted. Its energy hasn't been tested against measurement."], "caution": "The crystal's structure or ground state is in some doubt; see the notes after the results.", "values": {"unscreened_plasma_energy_of_free_electrons_eV": 1.48, "least_unscreened_plasma_energy_over_polarisations_eV": 1.25, "polarisation_of_plasmon_and_onset": "along c", "lowest_plasmon_eV": 15.95, "interband_onset_eV": null, "reflectance_percent": {"450 nm": 49, "550 nm": 53, "633 nm": 55, "650 nm": 55}, "permittivity_at_633_nm": {"ε1": 0.9, "ε2": 23}, "interband_ε2": {"0.5 eV": 59, "0.75 eV": 46, "1 eV": 43, "1.25 eV": 32, "1.5 eV": 26, "2 eV": 23, "3 eV": 15, "5 eV": 6.8}, "colour_CIELAB": {"L*": 78, "a*": 2, "b*": 4, "C*": 5}, "sunlight_absorbed_by_an_opaque_piece_percent": 44, "daylight_through_a_10_nm_film_percent": 25, "width_of_hyperbolic_range_eV": 0.0, "absorption_of_a_small_sphere_in_water_um2_per_um3": {"400 to 700 nm": 15, "700 to 1350 nm": 4.7}, "mean_interband_ε2_from_800_to_2500_nm": 39}, "structure": {"cell": {"a": 5.777, "c": 4.671}, "sites": [["Ti", "6i", 0.1696, 0.8304, 0.2627], ["Al", "2d", "1/3", "2/3", 0.7553], ["O", "1a", 0, 0, 0]], "relaxed_in": "r²SCAN", "starting_structure": "a guess, made by putting other elements into another crystal's structure, and relaxing or resizing it with learned potentials"}, "ground_state": {"method": "r²SCAN", "program": "dft", "energy_above_hull_meV_per_atom": 0, "magnetic_order": "none"}, "notes_on_the_results": {"notes": ["The free electrons' plasma energy is 1.48 eV (1.3 across c and 1.9 along c). The plasmon is given for light polarised along c, where the crystal conducts best. That polarisation's ε₁ first rises through zero at 0.36 eV, but with an ε₂ of 73 that is too damped to count as a plasmon. The lowest zero that is sharp, or has little loss, is the plasmon at 15.95 eV.", "Up to 8 eV, the mean ε₂ of the transitions between bands has a local peak of 8.9 at 5.3 eV. For light polarised along c, the ε₂ of the transitions between bands is already over 1 at 0.3 eV, the lowest energy that is looked at, so no onset is given. A clear window, in which it stays under 1 just above the plasmon, is looked for only where the plasmon lies under 5 eV.", "At 633 nm, depending on the polarisation, it reflects 51% across c and 61% along c, a contrast of 10 points.", "Between 0.5 and 5 eV, a small sphere of it in water absorbs with its most prominent peak at 4.89 eV, where its cross-section for each volume is 70 μm² per μm³ and ε is −1.7 + 6.4i for the polarisation that absorbs most. The sphere's plasmon needs ε₁ near −3.5 and a small ε₂.", "From 6.22 eV to 6.99 eV, ε₁ is negative for one polarisation and positive for another, and that is the widest of several such stretches. But to count as hyperbolic it has to be larger in size than ε₂ in both, and no such range is 0.05 eV wide. Within that stretch it comes nearest at 6.71 eV, where ε is −2.1 + 5.5i across c and 2.6 + 6.9i along c.", "The remaining notes are on the crystal's structure and ground state.", "Learned potentials relaxed some other structures of this formula and put them higher, and DFT didn't calculate them, so one may still be lower."]}, "run_times": {"this_property": ["r²SCAN single point with independent-particle optics (9 atoms, 576 k-points, 72 empty bands): 34 min on 4 vCPUs (AMD EPYC)."]}}